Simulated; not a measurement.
{"material": "amorphous SiO₂/largely crystalline HfO₂ with an oxide layer of 50% Ba and 50% Rb", "family": "dipole layers between amorphous silica and largely crystalline hafnia", "design": {"dopant": "Ba", "codopant": "Rb", "share": 50}, "added_cations_1e14_per_cm2": {"Ba": 3.63, "Rb": 3.63}, "method": "Learned potentials made this structure. NEP89 quenched the two films, and PET-MAD relaxed them, and then, with every mass set to 25 u, melted the middle of the stack at 5000 K, held it at 3200 K for 4.5 ps, cooled it to 1400 K in 9 ps and then to 100 K, and relaxed it. r²SCAN at 500 eV (PAW, Γ point, dipole correction) then relaxed it for up to 12 steps, towards 0.12 eV/Å. Atoms tagged 0 stayed where the potentials put them, and those tagged 2 moved as one body. The undoped stacks' and crystalline oxides' values were calculated beforehand in the DFT code, with the same PAW files. A threshold shift is the vacuum step of a blank, which is the same stack with a layer of HfO₂, less this stack's.", "check_against_measurements": "This method missed its check: for six elements, differences between mean shifts were 0.32 V off, where 0.25 was allowed and predicting no change gives 0.44. That supports a large change's direction, and not its size. The other quantities are unchecked. No measured shift was compared for Ba. No measured shift was compared for Rb.", "limits": "There is no silicon channel, gate metal or fixed charge, and the layer was put at the interface by hand. The potentials have no explicit long-range electrostatics. PET-MAD's energies favour large dipoles more than r²SCAN's do, so it probably exaggerates differences between layers. The slab's free faces can set its gap. The melt's height is fixed by an assumed volume for each oxide, which the added thickness mostly repeats.", "note": "This is one small glass. Its step scatters from glass to glass by 0.6 to 1.2 V, depending on the layer, so only the mean of many is a prediction. A state's shares are as the DFT code divides it among the atoms, and another division would give other shares.", "zero_of_the_shifts": "The blank only adds HfO₂ to HfO₂, which should shift nothing, yet its vacuum step lies 0.26 ± 0.05 V from that of the stack with no layer, for an unknown cause. So the zero of these shifts is unsure by about that much, and those from the blank were mostly more negative than the measured ones.", "threshold_shift_of_all_cells_V": {"mean": -1.64, "standard_error": 0.106, "cells": 126, "mean_from_the_stack_with_no_layer": -1.378}, "r2SCAN": {"vacuum_step_hafnia_less_silica_eV": 0.88, "slab_gap_eV": 3.073, "highest_filled_state_shares": {"Si": 0.0, "O": 0.95, "Hf": 0.04, "Rb": 0.0, "Ba": 0.01}, "lowest_empty_state_shares": {"Si": 0.25, "O": 0.67, "Hf": 0.0, "Rb": 0.07, "Ba": 0.0}, "threshold_shift_V": -2.481, "largest_force_left_eV_per_angstrom": 1.024, "dopants": {"Ba": {"effective_coordination_number": 5.81, "oxygen_bond_angstrom": 2.73, "share_of_its_oxygens_on_Si": 0.23, "share_of_its_oxygens_on_Hf": 0.77}, "Rb": {"effective_coordination_number": 4.79, "oxygen_bond_angstrom": 2.888, "share_of_its_oxygens_on_Si": 0.79, "share_of_its_oxygens_on_Hf": 0.26}}, "Si_O_Si_bridges": 46, "oxygens_on_one_Si": 5, "O_O_bonds": 0}, "structure_from_the_learned_potentials": {"cell_angstrom": [10.5, 10.5, 30.0], "elements": "Si Si Si Si O Si O O O O O O O O Si O Si O O O O Si Si O Si O Si Si O Si O Si O O Si O O Si Si O Si O O O Si O Si O O O O O O O O Si O O O Si O O O O O O Si O O O Si O O O O Hf Hf Hf O O Hf O Hf O Hf O O Hf O O Hf Hf O O Hf Hf O O Hf Hf O O O O Hf O O Hf O Hf O O Hf O O O O O O O Hf O O O O Hf Hf O O O O O Hf Hf O O O O O O O O Hf Hf O O O Rb O Ba Ba Ba Rb O Rb O Ba Rb", "tags": "10110101010010101001100110010000001010010001110011011111001011010101111012222222211112211112212111111122111221212121221211121121221112221212222211111111111111", "positions_angstrom": [[5.214, 1.255, 11.272], [0.029, 0.477, 6.459], [2.657, 1.209, 13.152], [1.675, 2.792, 9.74], [0.359, 4.674, 5.82], [0.099, 2.153, 12.262], [9.82, 3.483, 7.842], [9.078, 1.655, 12.074], [0.684, 6.24, 8.03], [6.815, 1.081, 11.498], [0.181, 1.954, 5.808], [3.672, 9.9, 8.111], [0.15, 6.372, 10.753], [10.15, 7.222, 5.831], [4.496, 3.816, 9.752], [7.643, 7.976, 5.909], [0.044, 5.602, 9.351], [6.54, 6.491, 7.707], [8.519, 3.264, 5.539], [4.858, 0.006, 10.292], [7.796, 6.918, 14.869], [5.299, 6.483, 8.719], [2.772, 0.63, 7.51], [2.856, 0.565, 14.612], [8.195, 1.446, 10.736], [7.267, 3.893, 7.761], [9.726, 9.904, 8.98], [1.533, 4.087, 13.547], [4.418, 3.445, 8.21], [9.18, 8.419, 6.336], [9.658, 9.838, 5.66], [4.358, 3.107, 6.64], [4.987, 6.878, 5.628], [2.139, 1.494, 8.738], [0.68, 6.673, 12.28], [1.559, 10.446, 6.668], [1.263, 8.191, 12.178], [0.732, 6.16, 6.4], [6.57, 6.749, 6.119], [5.22, 7.995, 9.35], [3.713, 6.039, 6.291], [9.44, 8.628, 7.955], [3.912, 6.239, 7.895], [5.337, 2.737, 10.575], [4.189, 9.26, 9.508], [2.618, 2.935, 13.042], [8.556, 4.02, 8.716], [9.779, 0.637, 7.904], [4.394, 1.237, 12.635], [9.896, 6.676, 13.257], [2.232, 6.563, 5.898], [0.787, 1.982, 10.799], [5.262, 5.289, 9.868], [10.299, 6.733, 15.924], [0.098, 3.708, 12.729], [9.349, 7.345, 14.725], [7.074, 5.351, 5.468], [8.817, 5.601, 9.039], [0.811, 1.242, 13.354], [9.993, 3.36, 6.231], [0.751, 4.157, 9.559], [2.34, 0.075, 11.872], [3.708, 4.437, 5.943], [0.469, 9.584, 9.988], [3.584, 1.677, 6.551], [1.795, 5.615, 12.837], [7.146, 3.866, 6.137], [2.988, 3.587, 10.27], [2.904, 8.645, 10.257], [8.297, 2.919, 9.942], [1.69, 9.339, 11.087], [5.812, 2.971, 5.906], [9.378, 0.902, 18.817], [0.751, 6.649, 24.479], [7.755, 6.648, 24.472], [4.254, 0.03, 23.001], [6.003, 2.694, 24.102], [7.754, 0.032, 23.003], [6.004, 4.165, 22.709], [9.506, 6.693, 22.516], [9.503, 2.694, 24.108], [7.83, 0.112, 20.935], [6.107, 6.924, 20.306], [0.088, 7.908, 19.903], [0.194, 7.592, 17.677], [6.005, 6.692, 22.516], [9.504, 4.165, 22.718], [4.742, 4.176, 18.922], [1.549, 8.876, 16.962], [9.259, 6.042, 18.409], [7.722, 1.595, 17.699], [7.754, 5.28, 22.999], [7.75, 3.842, 24.529], [0.936, 5.647, 20.916], [0.754, 5.282, 23.004], [7.958, 4.322, 18.811], [4.321, 0.185, 20.944], [2.08, 6.737, 18.402], [9.834, 2.093, 20.403], [2.423, 0.632, 20.231], [4.509, 9.131, 16.557], [6.286, 3.223, 17.84], [2.5, 1.445, 22.519], [2.503, 9.418, 22.718], [9.254, 9.506, 19.879], [6.287, 5.648, 18.706], [2.517, 8.922, 20.06], [0.752, 0.032, 23.005], [6.006, 1.442, 22.519], [3.28, 8.89, 18.052], [2.5, 6.696, 22.521], [7.676, 5.421, 20.866], [4.254, 5.28, 23.0], [8.828, 3.308, 17.331], [4.255, 6.647, 24.474], [4.898, 7.987, 19.171], [9.503, 9.416, 22.713], [4.254, 3.839, 24.527], [4.615, 2.627, 20.066], [6.004, 9.414, 22.712], [6.02, 1.23, 20.369], [0.446, 0.069, 20.855], [7.87, 7.944, 20.127], [0.753, 1.399, 24.479], [7.644, 2.586, 19.944], [9.554, 6.217, 20.408], [2.504, 2.694, 24.105], [6.314, 0.416, 18.582], [7.752, 9.09, 24.529], [0.75, 9.092, 24.53], [9.306, 9.018, 17.908], [2.982, 0.371, 18.348], [2.422, 6.957, 20.363], [2.502, 7.944, 24.106], [4.254, 9.089, 24.528], [0.754, 3.842, 24.532], [3.534, 3.878, 17.531], [7.754, 1.399, 24.478], [4.18, 5.704, 20.605], [4.253, 1.397, 24.473], [2.504, 4.166, 22.715], [9.503, 1.445, 22.522], [6.004, 7.942, 24.102], [9.503, 7.943, 24.102], [1.255, 2.268, 19.856], [8.565, 0.068, 9.946], [7.455, 0.79, 15.994], [7.998, 5.096, 12.085], [9.576, 8.932, 14.671], [4.437, 1.332, 16.435], [0.221, 0.304, 15.754], [6.852, 8.436, 17.122], [6.499, 4.574, 15.45], [9.706, 4.052, 19.911], [2.875, 8.156, 14.535], [1.387, 4.116, 15.102], [0.994, 4.142, 17.565], [7.263, 9.883, 13.64]]}, "structure_after_r2SCAN": {"cell_angstrom": [10.5, 10.5, 30.0], "elements": "Si Si Si Si O Si O O O O O O O O Si O Si O O O O Si Si O Si O Si Si O Si O Si O O Si O O Si Si O Si O O O Si O Si O O O O O O O O Si O O O Si O O O O O O Si O O O Si O O O O Hf Hf Hf O O Hf O Hf O Hf O O Hf O O Hf Hf O O Hf Hf O O Hf Hf O O O O Hf O O Hf O Hf O O Hf O O O O O O O Hf O O O O Hf Hf O O O O O Hf Hf O O O O O O O O Hf Hf O O O Rb O Ba Ba Ba Rb O Rb O Ba Rb", "tags": "10110101010010101001100110010000001010010001110011011111001011010101111012222222211112211112212111111122111221212121221211121121221112221212222211111111111111", "positions_angstrom": [[5.234, 1.244, 11.279], [0.029, 0.477, 6.459], [2.678, 1.221, 13.187], [1.694, 2.786, 9.747], [0.359, 4.674, 5.82], [0.143, 2.129, 12.256], [9.82, 3.483, 7.842], [9.125, 1.613, 12.057], [0.684, 6.24, 8.03], [6.833, 1.077, 11.5], [0.181, 1.954, 5.808], [3.672, 9.9, 8.111], [0.204, 6.342, 10.744], [10.15, 7.222, 5.831], [4.509, 3.802, 9.756], [7.643, 7.976, 5.909], [0.059, 5.58, 9.352], [6.54, 6.491, 7.707], [8.519, 3.264, 5.539], [4.875, -0.002, 10.289], [7.971, 7.397, 14.694], [5.299, 6.483, 8.719], [2.772, 0.63, 7.51], [2.936, 0.625, 14.655], [8.209, 1.45, 10.74], [7.267, 3.893, 7.761], [9.726, 9.904, 8.98], [1.537, 4.06, 13.565], [4.418, 3.445, 8.21], [9.18, 8.419, 6.336], [9.658, 9.838, 5.66], [4.358, 3.107, 6.64], [4.987, 6.878, 5.628], [2.139, 1.494, 8.738], [0.759, 6.619, 12.273], [1.559, 10.446, 6.668], [1.342, 8.128, 12.15], [0.732, 6.16, 6.4], [6.57, 6.749, 6.119], [5.229, 7.989, 9.363], [3.713, 6.039, 6.291], [9.44, 8.628, 7.955], [3.912, 6.239, 7.895], [5.354, 2.712, 10.546], [4.195, 9.266, 9.509], [2.647, 2.945, 13.067], [8.556, 4.02, 8.716], [9.779, 0.637, 7.904], [4.388, 1.246, 12.616], [9.963, 6.623, 13.227], [2.232, 6.563, 5.898], [0.82, 1.952, 10.789], [5.276, 5.285, 9.861], [10.305, 6.792, 15.874], [0.147, 3.701, 12.647], [9.567, 7.536, 14.619], [7.074, 5.351, 5.468], [8.817, 5.601, 9.039], [0.855, 1.261, 13.39], [9.993, 3.36, 6.231], [0.777, 4.14, 9.53], [2.348, 0.041, 11.919], [3.708, 4.437, 5.943], [0.462, 9.576, 10.001], [3.584, 1.677, 6.551], [1.866, 5.573, 12.86], [7.146, 3.866, 6.137], [3.003, 3.59, 10.277], [2.906, 8.654, 10.236], [8.302, 2.912, 9.93], [1.7, 9.324, 11.106], [5.812, 2.971, 5.906], [9.742, 0.763, 18.826], [1.103, 6.567, 24.488], [8.107, 6.566, 24.481], [4.606, -0.052, 23.01], [6.356, 2.612, 24.111], [8.106, -0.05, 23.012], [6.356, 4.083, 22.718], [9.858, 6.611, 22.525], [9.855, 2.612, 24.117], [8.206, 0.05, 20.941], [6.432, 6.835, 20.308], [0.404, 7.809, 19.881], [0.47, 7.444, 17.657], [6.357, 6.61, 22.525], [9.856, 4.083, 22.727], [5.14, 4.102, 18.82], [1.884, 8.676, 16.936], [9.638, 5.899, 18.422], [8.124, 1.504, 17.727], [8.106, 5.198, 23.008], [8.102, 3.76, 24.538], [1.308, 5.559, 20.924], [1.106, 5.2, 23.013], [8.315, 4.232, 18.874], [4.648, 0.157, 20.924], [2.368, 6.533, 18.424], [10.148, 1.962, 20.441], [2.723, 0.46, 20.225], [4.808, 9.136, 16.518], [6.712, 3.183, 17.795], [2.852, 1.363, 22.528], [2.855, 9.336, 22.727], [9.581, 9.392, 19.866], [6.664, 5.587, 18.72], [2.84, 8.823, 20.022], [1.104, -0.05, 23.014], [6.358, 1.36, 22.528], [3.607, 8.812, 18.007], [2.852, 6.614, 22.53], [8.03, 5.342, 20.867], [4.606, 5.198, 23.009], [9.306, 3.178, 17.463], [4.608, 6.565, 24.484], [5.186, 7.867, 19.136], [9.855, 9.334, 22.722], [4.607, 3.757, 24.536], [5.167, 2.691, 20.103], [6.357, 9.332, 22.721], [6.38, 1.146, 20.381], [0.762, -0.057, 20.874], [8.162, 7.886, 20.118], [1.105, 1.317, 24.488], [8.039, 2.466, 19.948], [9.929, 6.117, 20.438], [2.856, 2.612, 24.114], [6.645, 0.375, 18.546], [8.104, 9.008, 24.538], [1.103, 9.01, 24.539], [9.629, 8.888, 17.879], [3.261, 0.286, 18.316], [2.805, 6.841, 20.344], [2.854, 7.862, 24.115], [4.606, 9.007, 24.538], [1.106, 3.76, 24.541], [3.885, 3.598, 17.503], [8.106, 1.317, 24.487], [4.545, 5.628, 20.597], [4.605, 1.315, 24.483], [2.856, 4.084, 22.725], [9.855, 1.363, 22.531], [6.356, 7.86, 24.111], [9.855, 7.861, 24.111], [1.58, 2.123, 19.862], [8.555, 0.063, 9.931], [8.151, 0.744, 15.988], [7.6, 5.994, 11.856], [10.111, 9.016, 14.437], [4.738, 1.342, 16.403], [0.523, 0.253, 15.923], [7.137, 8.303, 17.12], [9.018, 4.2, 15.052], [10.063, 3.95, 19.989], [3.105, 8.299, 14.444], [1.167, 4.037, 15.108], [1.404, 3.963, 17.828], [7.713, 10.064, 13.67]]}, "run_times": ["melt and quench of 2 cells with the learned potential PET-MAD, 64 runs (158 atoms): 2,030 to 7,822 s each on 4 vCPUs (AMD EPYC, Intel Xeon).", "r²SCAN relaxation, 126 runs (158 atoms): 132 to 1,208 s each on 16 vCPUs (AMD EPYC, Intel Xeon).", "HSE06 single point, 4 runs (158 atoms): 403 to 913 s each on 16 vCPUs (AMD EPYC, Intel Xeon)."]}